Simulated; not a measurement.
{"formula": "Li4Ta3NbO12", "space_group": "R3", "property": "surface energy and band edges", "of": {"face": "(1 0 -1 1)", "terminations": ["TaO2, with LiO at 0.63 Å, TaO2 at 1.10 Å, LiO at 1.73 Å and NbO2 at 2.20 Å beneath it as cut", "LiO, with TaO2 at 0.63 Å, LiO at 1.10 Å and NbO2 at 1.73 Å beneath it as cut"]}, "method": {"name": "r²SCAN on a slab", "program": "dft"}, "notes": ["The cut breaks 14.6 Li–O (2.03 to 2.29 Å) and 10.4 Ta–O (1.90 to 2.09 Å) bonds per nm², for the two new faces together.", "The slab's two sides differ, so its energy and stress are their means, and any pair of numbers is in the order of the terminations.", "The slab is bare and stoichiometric. A learned potential (PET-OMat) chose its cut.", "The values leave out spin–orbit coupling.", "The remaining notes are on the crystal's structure and ground state.", "In a wide-gap oxide of Ti, V, Nb, Ta, Mo or W, the gap in r²SCAN is typically 0 to 15% below the measured edge of absorption, by our tests."], "caution": "Some of these results are doubtful; see the notes after them.", "structure": {"cell": {"a": 5.136, "c": 27.638}, "sites": [["Li", "3a", 0, 0, 0], ["Li", "3a", 0, 0, 0.2489], ["Li", "3a", 0, 0, 0.4987], ["Li", "3a", 0, 0, 0.7482], ["Ta", "3a", 0, 0, 0.1405], ["Ta", "3a", 0, 0, 0.3905], ["Ta", "3a", 0, 0, 0.8904], ["Nb", "3a", 0, 0, 0.6402], ["O", "9b", 0.0459, 0.7025, 0.3567], ["O", "9b", 0.0469, 0.3439, 0.1067], ["O", "9b", 0.0469, 0.3436, 0.6066], ["O", "9b", 0.0471, 0.703, 0.8567]], "relaxed_in": "r²SCAN", "starting_structure": "an ordered model of a disordered alloy, made by putting other elements into a structure from the Materials Project or the Crystallography Open Database and relaxing it with the learned potential PET-OMat", "slab": {"atoms": 100, "thickness_A": 22.0, "surface_cell": {"a": 5.14, "b": 9.68, "gamma": 105.4}}}, "values": {"mean_surface_energy_J_per_m2": null, "ionisation_energy_eV": null, "electron_affinity_eV": null}, "ground_state": {"method": "r²SCAN", "program": "dft", "energy_above_hull_meV_per_atom": 1, "magnetic_order": "none"}, "notes_on_the_results": {"notes": ["As cut, the slab has an electric field inside, from a polar cut or from charge that passes between its sides, and it wasn't relaxed. Another termination of this face needn't have one. Such a field tilts a slab's levels, and makes its energy depend on its thickness. So its figures are unreliable, and none is given as a value."], "on_the_method": {"known_error": "None applies, since it gives no value."}}, "run_times": {"this_property": ["The learned potential PET-OMat, first guess at the structure, which DFT may not use (20 atoms): 8 s on 4 vCPUs (AMD EPYC).", "The learned potential PET-OMat, screening and relaxations of candidate slabs, 7 runs: from 2.2 min (at most 128 atoms, 1 face) to 15 min (at most 128 atoms, 14 faces) on 16 vCPUs, summing to 43 min.", "r²SCAN single point, 24 runs: from 11 s (60 atoms, 3 k-points, cell with vacuum) to 11 min (160 atoms, 44 k-points, cell with vacuum) on 16 vCPUs (AMD EPYC), summing to 61 min.", "r²SCAN single point, 5 runs (20 atoms): from 17 s (56 k-points) to 25 s (72 k-points) on 4 vCPUs (AMD EPYC), summing to 1.9 min.", "r²SCAN relaxation in a fixed cell, 2 runs (8 k-points, cell with vacuum): 51 s (60 atoms, 9 steps) and 2.2 min (100 atoms, 11 steps) on 16 vCPUs (AMD EPYC).", "r²SCAN single point with band energies (100 atoms, 8 k-points, bands at 22 k-points, cell with vacuum): 1.9 min on 16 vCPUs (AMD EPYC).", "r²SCAN single point with band energies (20 atoms, 32 k-points, bands at 1 k-point): 8 s on 4 vCPUs (AMD EPYC).", "HSE06 single point with band energies (20 atoms, 32 k-points, bands at 4 k-points): 25 s on 16 vCPUs (AMD EPYC).", "HSE06 single point (60 atoms, 3 k-points, cell with vacuum): 6.6 min on 16 vCPUs (AMD EPYC).", "Together these used 31 vCPU-hours.", "These runs were for 7 cuts of its faces together."]}}